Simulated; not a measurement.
{"formula": "Y3Zn2Si4", "space_group": "C2/m", "property": "Bader charges", "method": {"name": "r²SCAN, with Bader's analysis of the density", "program": "our DFT code", "known_error": "In our tests on over 100 crystals, our DFT code's and VASP's mean charges of an element differed by 0.01 e in the median, and by about 0.3 e at most, in perchlorates, where our DFT code's match a calculation with all the electrons."}, "notes": ["A Bader charge is not an oxidation state: in a salt it's usually smaller, and in an alloy it also counts how the atoms share the space.", "Our own script averages the atoms' charges, and gives any maximum of the density on a bond between two like atoms of a non-metal or metalloid to those atoms.", "Electrons between the atoms, as in an electride, count as an atom's unless the density has a maximum there."], "values": {"mean_charges_e": {"Y": 1.62, "Zn": -0.58, "Si": -0.93}, "mean_basin_volumes_Å3": {"Y": 16.0, "Zn": 18.1, "Si": 22.1}}, "structure": {"cell": {"a": 10.704, "b": 4.067, "c": 8.05, "beta": 100.4}, "sites": [["Y", "2a", 0, 0, 0], ["Y", "4i", 0.3341, 0, 0.3295], ["Zn", "4i", 0.3904, 0, 0.7211], ["Si", "4i", 0.0592, 0, 0.3915], ["Si", "4i", 0.2803, 0, 0.9458]], "relaxed_in": "r²SCAN", "starting_structure": "a calculated one from the Alexandria database"}, "ground_state": {"method": "r²SCAN", "program": "our DFT code", "energy_above_hull_meV_per_atom": 0, "magnetic_order": "none"}, "run_times": {"this_property": ["Our DFT code, r²SCAN single point with Bader charges (9 atoms, 576 k-points): 8 s on 16 vCPUs (AMD EPYC)."]}}